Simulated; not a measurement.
{"formula": "CuSO4", "space_group": "Pnma", "property": "refractive index and optical absorption", "method": {"name": "r²SCAN by independent particles, moved to HSE06's gap, without excitons, local fields, phonons or spin–orbit coupling", "program": "dft", "known_error": "We have no test on magnets, and in our tests on 54 other crystals with direct gaps over 1.2 eV, it missed the refractive index measured below the gap by 3% on average."}, "notes": ["The onsets share the error of HSE06's gap. In our tests on nine magnetic oxides of copper, HSE06's gap was always wider than the measured one, by 1.4 eV on average.", "Coordinates of k are in the reciprocal axes of the conventional cell.", "The remaining notes are on the crystal's structure and ground state.", "r²SCAN can choose the wrong magnetic order, or give one to a crystal that really has none."], "caution": "Some of these results are doubtful; see the notes after them.", "structure": {"cell": {"a": 8.385, "b": 6.662, "c": 4.878}, "sites": [["Cu", "4a", 0, 0, 0], ["S", "4c", 0.1837, 0.25, 0.447], ["O", "4c", 0.1305, 0.25, 0.7304], ["O", "4c", 0.3662, 0.25, 0.4332], ["O", "8d", 0.1334, 0.0651, 0.3059]], "relaxed_in": "r²SCAN", "starting_structure": "a measured one from the Crystallography Open Database"}, "values": {"refractive_index_at_long_wavelengths": 1.77, "electronic_permittivity": 3.14, "refractive_index_at_589_nm": 1.81, "refractive_index_at_589_nm_by_polarisation": {"along a": 1.79, "along b": 1.84, "along c": 1.8}, "birefringence_at_long_wavelengths": 0.036, "birefringence_at_589_nm": 0.042, "abbe_number": 25, "onset_of_direct_absorption_at_1_per_μm_eV": 3.94, "onset_above_band_gap_eV": 0.12, "onset_of_direct_absorption_at_10_per_μm_eV": 3.99, "direct_absorption_at_589_nm_per_μm": 0, "efficiency_of_an_ideal_solar_cell_0.5_μm_thick_by_direct_absorption_percent": 0.0}, "measured": ["Measured: refractive index 1.733 (chalcocyanite, at 589 nm).", "Measured: refractive index 1.733 (at 589 nm, 298 K)."], "ground_state": {"method": "r²SCAN", "program": "dft", "energy_above_hull_meV_per_atom": 0, "magnetic_order": "antiferromagnetic"}, "notes_on_the_results": {"notes": ["Every transition is moved up by 2.66 eV, which makes the least direct gap 3.94 eV, as in HSE06. The band gap in HSE06 is 3.82 eV, and without phonons nothing is absorbed between the two.", "The transition across r²SCAN's least direct gap, at a point near k = (0.16, 0.18, 0), is forbidden or nearly so: its Kane energy 2|p|²/m is under 0.01 eV. No transition at that point up to 3.0 eV higher has a mean Kane energy of 1 eV. But absorption is strong just above that gap, so the transition across the least direct gap doesn't describe the edge.", "The polarisations' onsets lie close together: their spread, from where one reaches 1 per μm to where all do, is 0.05 eV.", "Up to 11 eV, the mean ε₂, smoothed, has peaks of 1.0 at 4.1 eV, 2.7 at 5.0 eV, 0.60 at 6.6 eV and 0.69 at 7.2 eV.", "The shift exceeds the gap that it corrects, so the strength of the absorption near the edge is uncertain. Where that absorption is strong, the index is uncertain too, even at long wavelengths. In a magnet one shift for all transitions is crude, and those within an ion's own shell, which colour many such crystals, are missing.", "The remaining notes are on the crystal's structure and ground state.", "Without a U, the gap in r²SCAN of a compound with moments on an open d shell can be several times too narrow."]}, "run_times": {"this_property": ["HSE06 single point with band energies (24 atoms, 32 k-points, bands at 3 k-points, spin-polarised): 6.2 min on 16 vCPUs (AMD EPYC).", "r²SCAN single point with independent-particle optics, 2 runs (24 atoms, 144 k-points, spin-polarised): 53 s (1 k-point for the optics, 30 empty bands) and 9.5 min (64 empty bands) on 16 vCPUs.", "Together these used 4.4 vCPU-hours."]}}